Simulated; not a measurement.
{"formula": "EuAg2SnSe4", "space_group": "I222", "property": "magnetic ground state among collinear orders", "method": {"name": "r²SCAN+rVV10", "program": "dft", "known_error": "On compounds whose moments are Eu's in our tests, it told rightly whether a magnet has a net moment or is an antiferromagnet in 40 of 65, gave a net moment to 25 of the 51 antiferromagnets, and gave moments to all 6 that have no magnetic order. Its competing phases and elements may have used any of our builds. Put on one zero, their energies agreed within 0.13 meV per atom in nine of ten, but about one magnetic run in fifty ended in another state."}, "notes": ["The moments are spins alone, and a site's is that within a sphere whose radius is about 0.4 of its atom's shortest bond.", "The values with spin–orbit coupling rest on a further run, with no atom moved and the spins started along c. All the others leave it out.", "r²SCAN can make the volume of a compound of divalent Eu 5% too small.", "r²SCAN puts europium's filled 4f states too high, so the real gap may be much wider than r²SCAN's."], "caution": "Some of these results are doubtful; see the notes after them.", "values": {"magnetic_order": "antiferromagnetic", "kind_of_order_is_decided_in_this_method": false, "net_moment_μB_per_formula_unit": 0.0, "site_moments_μB": {"Eu": [6.91, -6.91]}, "with_spin_orbit": {"sizes_of_spin_moments_μB": {"Eu": 6.88}}, "without_it_on_the_same_k_points": {"sizes_of_spin_moments_μB": {"Eu": 6.91}}, "list_of_orders": [{"order": "the ground state's order (spins opposed in all of the Eu–Eu pairs at 6.47 Å, none at 7.21 Å and none at 7.32 Å)", "energy_meV_per_magnetic_atom": -1.8}, {"order": "spins opposed in half of the Eu–Eu pairs at 6.47 Å, all at 7.21 Å and all at 7.32 Å", "energy_meV_per_magnetic_atom": -1.0}, {"order": "spins opposed in half of the Eu–Eu pairs at 6.47 Å, all at 7.21 Å and none at 7.32 Å", "energy_meV_per_magnetic_atom": -0.8}, {"order": "spins opposed in half of the Eu–Eu pairs at 6.47 Å, none at 7.21 Å and all at 7.32 Å", "energy_meV_per_magnetic_atom": -0.8}, {"order": "parallel spins", "energy_meV_per_magnetic_atom": 0}]}, "structure": {"cell": {"a": 7.207, "b": 7.322, "c": 7.861}, "sites": [["Ag", "4i", 0, 0, 0.3139], ["Eu", "2b", 0.5, 0, 0], ["Sn", "2d", 0, 0.5, 0], ["Se", "8k", 0.2048, 0.2981, 0.1832]], "relaxed_in": "r²SCAN+rVV10", "starting_structure": "a calculated one, made by putting other elements into a structure from the Materials Project or the Crystallography Open Database and relaxing it with the learned potential PET-OMat"}, "ground_state": {"method": "r²SCAN+rVV10", "program": "dft", "energy_above_hull_meV_per_atom": 43}, "notes_on_the_results": {"notes": ["By their coarse meshes of k-points, the list's energies can be several meV off.", "The magnetic order is undecided, since the lowest states are too close to rank with confidence. One of them has a net moment of 7.0 μB per formula unit, and the values are for another. Spins are opposed in all of the Eu–Eu pairs at 6.47 Å and in none at 7.21 Å. The spins form alternating (001) layers, 3.9 Å apart. The pairs that Se bridges at over 140° are Eu–Se–Eu at 6.47 Å (155°), all opposed. With its spins parallel, the net moment is 7.00 μB per formula unit, which counts the spin outside the spheres too.", "This is the lowest state found from five collinear starts. The list's distances and energies, per Eu, are from rougher runs with fewer k-points, on the structure relaxed from parallel spins. With the full k-points, and relaxed only where that promised a gain, this state lies 1.8 meV per Eu below parallel spins. Relaxing this order promised next to no gain, so its structure is the one to which the parallel start relaxed."]}}